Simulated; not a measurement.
{"formula": "CuTaS2", "space_group": "P6_3/mmc", "property": "band gap", "method": {"name": "HSE06, without phonons or spin–orbit coupling, but for the values that name the coupling", "program": "dft", "known_error": "In our tests on nine compounds of Cu with an early transition metal, HSE06 was usually too wide, by 0.3 eV on average, and in two such oxides of Ag it was within 0.25."}, "notes": ["HSE06's band edges were sought on its k-mesh, at points where the ground state's bands lie at or near their edges, and where its own levels pointed to a narrower gap. So a place that symmetry doesn't fix is usually taken from those bands, and is only rough.", "The change that spin–orbit coupling makes to the gap is from HSE06 made self-consistent with it.", "Coordinates of k are in the reciprocal axes of the conventional cell.", "The remaining notes are on the crystal's structure and ground state.", "r²SCAN puts Cu's and Ag's filled d levels too high, so such a compound's gap is typically 0.6 to 1.1 eV too narrow, and can close."], "values": {"band_gap_eV": 0.32, "gap_type": "indirect", "valence_top_at": "H", "conduction_bottom_at": "near k = (0.17, 0.17, 0)", "least_direct_gap_eV": 1.25, "least_direct_gap_at": "near k = (0.17, 0.16, 0)", "band_gap_with_spin_orbit_eV": 0.14, "least_direct_gap_with_spin_orbit_eV": 1.22}, "structure": {"cell": {"a": 3.328, "c": 14.78}, "sites": [["Cu", "2a", 0, 0, 0], ["Ta", "2c", "1/3", "2/3", 0.25], ["S", "4e", 0, 0, 0.1452]], "relaxed_in": "r²SCAN", "starting_structure": "a guess, made by putting other elements into a known structure and scaling its cell"}, "ground_state": {"method": "r²SCAN", "program": "dft", "energy_above_hull_meV_per_atom": 95, "band_gap_eV": 0.0, "band_gap_with_spin_orbit_eV": 0.0, "magnetic_order": "none"}, "notes_on_the_results": {"notes": ["The remaining notes are on the crystal's structure and ground state.", "Another structure of this formula, one from the Materials Project in space group P6_3mc, lies 43 meV per atom below the crystal."]}, "run_times": {"this_property": ["HSE06 single point with band energies, 2 runs (8 atoms): 15 s (50 k-points, bands at 3 k-points) and 39 s (128 k-points, bands at 5 k-points) on 16 vCPUs (Intel Xeon).", "HSE06 single point (8 atoms, 128 k-points): 15 s on 16 vCPUs (Intel Xeon).", "HSE06+SOC single point with band energies (8 atoms, 50 k-points, bands at 3 k-points): 78 s on 16 vCPUs (Intel Xeon).", "Together these used 39 vCPU-minutes."]}}